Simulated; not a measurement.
{"formula": "AgI", "space_group": "F-43m", "property": "Bader charges", "method": {"name": "r²SCAN+rVV10, with Bader's analysis of the density", "program": "our DFT code", "known_error": "In our tests on over 100 crystals, our DFT code's and VASP's mean charges of an element differed by 0.01 e in the median, and by about 0.3 e at most, in perchlorates, where our DFT code's match a calculation with all the electrons."}, "notes": ["A Bader charge is not an oxidation state: in a salt it's usually smaller, and in an alloy it also counts how the atoms share the space.", "Our own script averages the atoms' charges, and gives any maximum of the density on a bond between two like atoms of a non-metal or metalloid to those atoms.", "The values leave out spin–orbit coupling.", "The remaining notes are on the crystal's structure and ground state.", "A real form can lie above another if it is made at high pressure or temperature. DFT can also misrank two forms, as r²SCAN puts rutile above anatase, and hcp Co above bcc.", "r²SCAN+rVV10 puts Cu's and Ag's filled d levels too high, so such a compound's gap is typically 1 to 2 eV too narrow, and can close.", "With spin–orbit coupling a gap in r²SCAN+rVV10 is usually too narrow, so it needn't be nearer the real one than the gap without."], "structure": {"cell": {"a": 6.518}, "sites": [["Ag", "4a", 0, 0, 0], ["I", "4c", 0.25, 0.25, 0.25]], "relaxed_in": "r²SCAN+rVV10", "starting_structure": "a measured one from the Crystallography Open Database"}, "values": {"mean_charges_e": {"Ag": 0.33, "I": -0.33}, "mean_basin_volumes_Å3": {"Ag": 25.5, "I": 43.6}}, "ground_state": {"method": "r²SCAN+rVV10", "program": "our DFT code", "energy_above_hull_meV_per_atom": 22, "magnetic_order": "none"}, "notes_on_the_results": {"notes": ["The remaining notes are on the crystal's structure and ground state.", "The crystal lies 22 meV per atom above another structure of this formula, one from the Materials Project in space group P6_3mc."]}, "run_times": {"this_property": ["Our DFT code, r²SCAN+rVV10 single point with Bader charges (2 atoms, 8×8×8 k-mesh): 5 s on 4 vCPUs (AMD EPYC)."]}}